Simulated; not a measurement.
{"material": "amorphous SiO₂/largely crystalline HfO₂ with an oxide layer of 75% Ge and 25% Ta", "family": "dipole layers between amorphous silica and largely crystalline hafnia", "design": {"dopant": "Ta", "codopant": "Ge", "share": 75}, "added_cations_1e14_per_cm2": {"Ge": 5.44, "Ta": 1.81}, "method": "Learned potentials made this structure. NEP89 quenched the two films, and PET-MAD relaxed them, and then, with every mass set to 25 u, melted the middle of the stack at 5000 K, held it at 3200 K for 4.5 ps, cooled it to 1400 K in 9 ps and then to 100 K, and relaxed it. r²SCAN at 500 eV (PAW, Γ point, dipole correction) then relaxed it for up to 12 steps, towards 0.12 eV/Å. Atoms tagged 0 stayed where the potentials put them, and those tagged 2 moved as one body. The undoped stacks' and crystalline oxides' values were calculated beforehand in the DFT code, with the same PAW files. A threshold shift is the vacuum step of a blank, which is the same stack with a layer of HfO₂, less this stack's.", "check_against_measurements": "This method missed its check: for six elements, differences between mean shifts were 0.32 V off, where 0.25 was allowed and predicting no change gives 0.44. That supports a large change's direction, and not its size. The other quantities are unchecked. No measured shift was compared for Ge.", "limits": "There is no silicon channel, gate metal or fixed charge, and the layer was put at the interface by hand. The potentials have no explicit long-range electrostatics. PET-MAD's energies favour large dipoles more than r²SCAN's do, so it probably exaggerates differences between layers. The slab's free faces can set its gap. The melt's height is fixed by an assumed volume for each oxide, which the added thickness mostly repeats.", "note": "This is one small glass. Its step scatters from glass to glass by 0.6 to 1.2 V, depending on the layer, so only the mean of many is a prediction. A state's shares are as the DFT code divides it among the atoms, and another division would give other shares.", "zero_of_the_shifts": "The blank only adds HfO₂ to HfO₂, which should shift nothing, yet its vacuum step lies 0.26 ± 0.05 V from that of the stack with no layer, for an unknown cause. So the zero of these shifts is unsure by about that much, and those from the blank were mostly more negative than the measured ones. This layer's mean shift is negative from the blank and positive from the stack with no layer, so the calculation doesn't show which way it moves a threshold.", "threshold_shift_of_all_cells_V": {"mean": -0.209, "standard_error": 0.072, "cells": 126, "mean_from_the_stack_with_no_layer": 0.06}, "r2SCAN": {"vacuum_step_hafnia_less_silica_eV": -0.696, "slab_gap_eV": 3.761, "highest_filled_state_shares": {"Si": 0.0, "O": 0.95, "Hf": 0.04, "Ge": 0.0, "Ta": 0.0}, "lowest_empty_state_shares": {"Si": 0.01, "O": 0.43, "Hf": 0.2, "Ge": 0.07, "Ta": 0.29}, "threshold_shift_V": -0.57, "largest_force_left_eV_per_angstrom": 0.105, "dopants": {"Ge": {"effective_coordination_number": 3.88, "oxygen_bond_angstrom": 1.751, "share_of_its_oxygens_on_Si": 0.32, "share_of_its_oxygens_on_Hf": 0.59}, "Ta": {"effective_coordination_number": 5.23, "oxygen_bond_angstrom": 1.947, "share_of_its_oxygens_on_Si": 0.33, "share_of_its_oxygens_on_Hf": 0.67}}, "Si_O_Si_bridges": 39, "oxygens_on_one_Si": 18, "O_O_bonds": 0}, "structure_from_the_learned_potentials": {"cell_angstrom": [10.5, 10.5, 29.0], "elements": "Si O Si O O O O O O Si O O Si O O O Si O O O Si O O O Si O O O O O Si O Si Si Si Si Si Si O O O O O Si Si O O O Si O O Si O Si Si O O Si O Si O O O O Si O O O O O Si O O O O Hf O O O O Hf O O Hf O Hf Hf O O O O O Hf O Hf O Hf O Hf Hf Hf O Hf O Hf O Hf O Hf O O Hf O O Hf O Hf O O O O O O Hf Hf Hf Hf O O O O Hf O O O O O O O O O Hf O O O O Ge O O O O Ta O O O O O Ge O Ge Ge Ge Ge O O O O Ta O", "tags": "1101011001111011100000001111101011110001110010010010100110011011100100011222211212221212111121121112121222112221121122111211122112222222111122121111111111111111111111111", "positions_angstrom": [[3.489, 2.368, 14.202], [1.442, 4.906, 16.512], [9.562, 9.841, 6.367], [0.551, 9.42, 11.7], [8.583, 8.67, 5.759], [0.62, 4.016, 12.004], [7.967, 7.727, 12.967], [3.155, 3.699, 7.922], [9.185, 4.072, 5.662], [3.391, 6.653, 10.619], [4.654, 1.774, 10.275], [2.002, 7.295, 11.145], [7.831, 7.363, 9.425], [2.905, 9.26, 7.655], [3.975, 7.628, 9.458], [8.687, 3.594, 12.583], [3.584, 9.15, 9.09], [1.441, 1.63, 7.358], [7.373, 2.01, 5.842], [2.531, 6.176, 7.372], [7.741, 3.559, 6.293], [5.068, 5.57, 7.652], [2.299, 7.861, 5.432], [6.284, 1.317, 8.113], [7.21, 3.801, 12.051], [1.478, 2.914, 9.688], [8.805, 8.46, 10.103], [4.357, 6.528, 11.896], [10.15, 8.286, 14.401], [8.574, 0.166, 7.384], [9.107, 7.114, 13.992], [7.752, 3.458, 7.949], [5.734, 0.759, 9.504], [8.205, 4.207, 9.318], [10.42, 0.247, 12.38], [10.4, 9.768, 15.006], [7.122, 0.737, 6.857], [2.515, 6.272, 5.754], [0.587, 4.054, 7.378], [7.054, 3.94, 10.442], [4.579, 2.571, 15.356], [3.341, 5.268, 9.817], [2.121, 0.061, 5.454], [1.067, 1.28, 5.789], [10.023, 4.334, 13.176], [4.037, 5.784, 5.278], [10.129, 0.573, 5.454], [2.691, 9.716, 10.318], [3.575, 5.255, 8.206], [0.416, 9.106, 6.879], [9.528, 3.49, 9.904], [7.108, 8.424, 6.458], [9.875, 5.95, 13.18], [5.492, 5.781, 6.092], [1.964, 9.177, 6.329], [8.475, 6.47, 15.339], [4.959, 9.933, 9.076], [1.657, 3.068, 8.094], [7.347, 8.009, 8.018], [0.303, 2.995, 10.784], [8.355, 5.834, 9.169], [6.373, 9.893, 6.299], [5.66, 7.247, 14.318], [3.628, 5.644, 15.49], [2.034, 8.874, 11.548], [0.985, 2.749, 5.08], [1.237, 5.369, 5.206], [0.553, 0.247, 13.885], [6.233, 7.219, 5.826], [6.572, 4.59, 5.765], [0.334, 4.105, 5.777], [8.848, 10.497, 12.506], [1.561, 7.406, 17.573], [2.324, 8.173, 22.1], [0.56, 3.239, 23.915], [4.072, 7.059, 22.386], [5.818, 5.653, 21.901], [1.905, 5.205, 18.967], [5.709, 9.128, 12.458], [7.577, 0.432, 23.852], [5.825, 5.451, 19.598], [4.068, 3.243, 23.913], [0.567, 0.43, 23.858], [4.066, 1.808, 22.388], [1.674, 2.237, 17.849], [0.572, 7.056, 22.393], [8.32, 5.194, 16.854], [7.564, 3.242, 23.911], [0.569, 7.108, 20.312], [9.007, 10.455, 15.404], [4.207, 7.619, 16.995], [8.999, 0.975, 18.138], [9.315, 4.392, 23.488], [3.095, 10.287, 17.957], [5.909, 0.434, 19.828], [2.311, 0.396, 21.903], [8.925, 2.91, 19.128], [7.003, 9.532, 17.028], [7.503, 8.197, 18.699], [2.314, 4.391, 23.488], [2.253, 1.016, 19.27], [5.816, 2.924, 22.093], [5.454, 6.261, 15.994], [4.065, 5.683, 23.854], [0.562, 1.806, 22.386], [4.079, 8.491, 23.915], [7.679, 9.372, 11.475], [10.13, 4.217, 19.885], [5.817, 4.393, 23.482], [7.572, 8.492, 23.913], [5.823, 8.176, 22.091], [5.782, 2.863, 16.85], [7.303, 1.899, 16.139], [9.315, 5.652, 21.907], [0.83, 3.111, 16.233], [9.462, 8.842, 18.329], [9.325, 9.644, 23.484], [9.326, 8.174, 22.099], [0.988, 9.823, 19.29], [5.53, 1.191, 17.973], [4.502, 5.114, 17.839], [0.577, 8.489, 23.92], [5.541, 9.103, 19.025], [4.702, 9.578, 17.18], [9.562, 10.427, 19.86], [7.568, 1.808, 22.382], [5.825, 9.641, 23.483], [0.247, 1.604, 20.161], [4.32, 4.074, 20.242], [5.82, 0.399, 21.901], [7.563, 5.684, 23.86], [7.572, 7.059, 22.387], [4.069, 0.432, 23.856], [2.314, 2.92, 22.103], [9.321, 0.399, 21.896], [2.309, 5.648, 21.905], [7.588, 1.752, 20.23], [2.059, 2.313, 14.836], [7.177, 4.031, 18.611], [6.311, 2.538, 12.511], [0.566, 5.681, 23.865], [2.324, 9.642, 23.488], [7.704, 9.68, 20.062], [9.314, 2.926, 22.094], [6.564, 4.548, 15.949], [0.209, 1.534, 11.473], [3.053, 5.231, 20.28], [0.84, 9.729, 16.324], [2.919, 9.036, 12.912], [3.64, 3.306, 12.826], [6.913, 0.395, 10.506], [6.073, 6.941, 12.531], [4.108, 6.665, 20.193], [10.214, 3.753, 14.64], [6.743, 6.557, 17.644], [6.643, 5.174, 12.707], [4.078, 1.011, 13.176], [0.106, 5.783, 19.367], [4.058, 1.295, 20.235], [8.013, 0.431, 16.712], [4.412, 9.716, 13.5], [0.7, 8.857, 17.835], [4.712, 2.239, 11.926], [9.427, 6.227, 18.157], [9.454, 3.529, 17.232], [7.246, 6.828, 20.17], [4.599, 9.845, 15.184], [2.828, 6.003, 17.152], [6.679, 7.379, 10.641]]}, "structure_after_r2SCAN": {"cell_angstrom": [10.5, 10.5, 29.0], "elements": "Si O Si O O O O O O Si O O Si O O O Si O O O Si O O O Si O O O O O Si O Si Si Si Si Si Si O O O O O Si Si O O O Si O O Si O Si Si O O Si O Si O O O O Si O O O O O Si O O O O Hf O O O O Hf O O Hf O Hf Hf O O O O O Hf O Hf O Hf O Hf Hf Hf O Hf O Hf O Hf O Hf O O Hf O O Hf O Hf O O O O O O Hf Hf Hf Hf O O O O Hf O O O O O O O O O Hf O O O O Ge O O O O Ta O O O O O Ge O Ge Ge Ge Ge O O O O Ta O", "tags": "1101011001111011100000001111101011110001110010010010100110011011100100011222211212221212111121121112121222112221121122111211122112222222111122121111111111111111111111111", "positions_angstrom": [[3.404, 2.414, 14.165], [1.38, 4.826, 16.452], [9.562, 9.841, 6.367], [0.483, 9.445, 11.713], [8.583, 8.67, 5.759], [0.598, 4.04, 12.01], [7.904, 7.78, 12.952], [3.155, 3.699, 7.922], [9.185, 4.072, 5.662], [3.336, 6.685, 10.611], [4.645, 1.854, 10.253], [1.933, 7.318, 11.106], [7.811, 7.372, 9.432], [2.905, 9.26, 7.655], [3.947, 7.673, 9.482], [8.654, 3.626, 12.547], [3.546, 9.188, 9.106], [1.441, 1.63, 7.358], [7.373, 2.01, 5.842], [2.531, 6.176, 7.372], [7.741, 3.559, 6.293], [5.068, 5.57, 7.652], [2.299, 7.861, 5.432], [6.284, 1.317, 8.113], [7.173, 3.827, 12.035], [1.465, 2.925, 9.686], [8.772, 8.48, 10.115], [4.29, 6.556, 11.894], [10.074, 8.276, 14.41], [8.574, 0.166, 7.384], [9.031, 7.124, 13.96], [7.752, 3.458, 7.949], [5.708, 0.807, 9.51], [8.195, 4.22, 9.317], [10.37, 0.284, 12.388], [10.271, 9.77, 14.997], [7.122, 0.737, 6.857], [2.515, 6.272, 5.754], [0.587, 4.054, 7.378], [7.032, 3.948, 10.423], [4.438, 2.572, 15.366], [3.324, 5.299, 9.808], [2.121, 0.061, 5.454], [1.067, 1.28, 5.789], [9.974, 4.383, 13.15], [4.037, 5.784, 5.278], [10.129, 0.573, 5.454], [2.606, 9.746, 10.298], [3.575, 5.255, 8.206], [0.416, 9.106, 6.879], [9.521, 3.516, 9.9], [7.108, 8.424, 6.458], [9.812, 5.997, 13.108], [5.492, 5.781, 6.092], [1.964, 9.177, 6.329], [8.365, 6.425, 15.256], [4.908, 9.988, 9.112], [1.657, 3.068, 8.094], [7.347, 8.009, 8.018], [0.289, 3.019, 10.785], [8.342, 5.846, 9.171], [6.373, 9.893, 6.299], [5.596, 7.289, 14.289], [3.53, 5.63, 15.402], [1.958, 8.894, 11.525], [0.985, 2.749, 5.08], [1.237, 5.369, 5.206], [0.46, 0.258, 13.906], [6.233, 7.219, 5.826], [6.572, 4.59, 5.765], [0.334, 4.105, 5.777], [8.792, 10.56, 12.477], [1.439, 7.371, 17.445], [2.164, 8.099, 22.015], [0.4, 3.166, 23.83], [3.912, 6.986, 22.302], [5.658, 5.579, 21.816], [1.779, 5.177, 18.881], [5.648, 9.153, 12.412], [7.417, 0.359, 23.767], [5.691, 5.376, 19.527], [3.908, 3.17, 23.829], [0.407, 0.357, 23.773], [3.906, 1.735, 22.304], [1.573, 2.174, 17.781], [0.412, 6.983, 22.309], [8.226, 5.099, 16.737], [7.404, 3.169, 23.826], [0.408, 7.04, 20.225], [8.848, 10.439, 15.314], [4.116, 7.572, 16.927], [8.858, 0.888, 18.067], [9.155, 4.318, 23.403], [2.935, 10.199, 17.909], [5.77, 0.362, 19.756], [2.151, 0.322, 21.818], [8.82, 2.82, 19.064], [6.869, 9.486, 16.959], [7.342, 8.133, 18.619], [2.154, 4.318, 23.404], [2.108, 0.94, 19.212], [5.656, 2.85, 22.008], [5.357, 6.218, 15.91], [3.905, 5.61, 23.77], [0.402, 1.732, 22.301], [3.919, 8.418, 23.83], [7.641, 9.404, 11.474], [10.007, 4.154, 19.812], [5.657, 4.32, 23.398], [7.412, 8.418, 23.828], [5.663, 8.102, 22.007], [5.651, 2.846, 16.868], [7.157, 1.881, 16.122], [9.155, 5.578, 21.823], [0.729, 3.059, 16.181], [9.314, 8.744, 18.278], [9.165, 9.571, 23.399], [9.166, 8.1, 22.015], [0.838, 9.746, 19.262], [5.368, 1.114, 17.9], [4.393, 5.05, 17.76], [0.417, 8.415, 23.836], [5.399, 9.038, 18.946], [4.558, 9.552, 17.124], [9.397, 10.34, 19.795], [7.408, 1.734, 22.297], [5.665, 9.568, 23.399], [0.069, 1.542, 20.066], [4.167, 4.001, 20.167], [5.66, 0.326, 21.816], [7.403, 5.611, 23.776], [7.412, 6.985, 22.303], [3.909, 0.359, 23.772], [2.154, 2.846, 22.018], [9.161, 0.325, 21.812], [2.149, 5.574, 21.82], [7.446, 1.67, 20.145], [1.943, 2.335, 14.723], [7.026, 3.931, 18.524], [6.274, 2.575, 12.51], [0.406, 5.607, 23.78], [2.164, 9.568, 23.404], [7.546, 9.599, 19.997], [9.154, 2.853, 22.01], [6.443, 4.492, 15.872], [0.197, 1.561, 11.48], [2.909, 5.166, 20.204], [0.654, 9.755, 16.347], [2.859, 9.053, 12.876], [3.622, 3.366, 12.814], [6.878, 0.436, 10.516], [6.013, 6.975, 12.507], [3.958, 6.602, 20.101], [10.099, 3.839, 14.637], [6.644, 6.48, 17.562], [6.61, 5.214, 12.669], [4.025, 1.045, 13.122], [-0.02, 5.71, 19.268], [3.909, 1.223, 20.156], [7.864, 0.393, 16.643], [4.346, 9.747, 13.448], [0.555, 8.789, 17.804], [4.68, 2.286, 11.916], [9.333, 6.132, 18.031], [9.352, 3.437, 17.179], [7.094, 6.752, 20.092], [4.504, 9.868, 15.13], [2.734, 5.972, 17.073], [6.638, 7.393, 10.618]]}, "run_times": ["melt and quench of 2 cells with the learned potential PET-MAD, 64 runs (169 atoms): 2,138 to 6,758 s each on 4 vCPUs (AMD EPYC, Intel Xeon).", "r²SCAN relaxation, 127 runs (169 atoms): 109 to 902 s each on 16 vCPUs (AMD EPYC, Intel Xeon).", "HSE06 single point, 4 runs (169 atoms): 449 to 876 s each on 16 vCPUs (AMD EPYC, Intel Xeon)."]}